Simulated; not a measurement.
{"step": "WBr4* → WBr3* + Br*", "face": "tetragonal WSi₂(112)", "about": "Part of a network of reactions for the thermal atomic layer deposition of WSi2 on itself. The slab was cut from the crystal at rev-vdW-DF2's lattice (a = 3.226, c = 7.858 Å), and is 8.4 Å thick, with its lowest 57% of atoms held and Si outermost. In rev-vdW-DF2 it had the lowest surface energy of 19 endings of 9 low-index faces that aren't polar, each in its smallest cell, at chemical potentials midway between those of the film's equilibria with its two neighbouring solids. In rev-vdW-DF2's tests of this slab with Cl, CO and an adatom, a finer k-mesh than the energies' moved an energy of adsorption by up to 0.005 eV (0.3%), a wider cell (where the site was the same) by 0.04 eV (2.4%), and more held layers by 0.09 eV (5.5%), where the percentages are of those energies' mean size. Its outer atoms shift off their symmetric places, in patterns that lie within 0.02 eV a cell of one another. The film is taken to be this form of the crystal, though it may grow in another, or be amorphous.", "method": "Plane-wave PAW DFT in our DFT code. rev-vdW-DF2 made the structures and vibrations, from starts that learned potentials proposed, and r²SCAN+rVV10, optB88-vdW and RPBE are single points on those structures. optB88-vdW is close kin to rev-vdW-DF2, so their agreement shows little, and RPBE has no dispersion, so it binds large fragments too weakly. A star marks what is adsorbed. Each fragment is alone in its cell on a clean face, where a film that grows is crowded and rough. Energies are electronic, with no zero-point energy unless they say so. The slab is W24Si60, with its lowest 48 atoms held, in a cell of 1.24 nm² by 25 Å, with a dipole correction. Its k-mesh is 2×2 shifted for structures and 3×3 for energies, which are extrapolated from a Gaussian smearing of 0.2 eV. Each energy had a search for lower electronic states. rev-vdW-DF2's also tested for a magnet, and the other methods have spin only where it found one. Wavenumbers are with the slab held still, so by the reduced mass the stretch of a bond to one of its atoms is too low, by up to about half where that atom is much the lighter. Reactants and products are each at their lowest found, and apart, from runs that aren't among those timed here. Atoms count as bonded within 1.22 times the sum of their covalent radii plus 0.1 Å, and hollows of different stacking aren't told apart.", "search": "The learned potential PET-MAD began 18 scans and 40 guesses with the bonds half made, and refined the lowest, which it also tried at 24 other places. Another learned potential climbed from 32 copies of the lowest tops. DFT tried 3 of the lowest paths, and a lower one may exist. Moves between sites and conformers are taken to be faster than the step. One calculator jumped between all these structures, which is the likely cause of any warning on its trajectory's energy.", "known_errors": ["Against 15 barriers of small molecules on Ru, Rh, Ir and NiAl, derived from measurements (three are those of functionals that match molecular beams, one of them RPBE), the mean absolute error was 0.41 eV (46% of the mean size) in rev-vdW-DF2, 0.50 (55%) in r²SCAN+rVV10, 0.35 (39%) in optB88-vdW and 0.16 (18%) in RPBE. On average rev-vdW-DF2 put the 7 from the gas 0.56 eV (77%) too low, the 5 splittings on the surface 0.29 eV (31%) too low and the 3 recombinations 0.28 eV (22%) too high. In rev-vdW-DF2, 29 differences between them of over 0.2 eV (0.87 on average) were 58% off, and 86% had the right sign. So rev-vdW-DF2 missed our pass mark (0.2 eV and 25%, with differences under 50% off and 85% right in sign). RPBE met it. Trends between faces are barely tested. No measured case had a halogen, a precursor or a large ligand, or was on Mo or a silicide.", "In all 26 whole reactions that were checked against tabulated enthalpies (of metal halides, carbonyls and RuO₄), all four methods put the way from the gaseous precursor to the film too far uphill, by a mean 1.6 to 1.9 eV a molecule (47% to 57% of the mean size). Their spread doesn't show this error, and how it's shared among the steps is unknown.", "A random 162 steps were searched again on PET-MAD alone, about three times as hard and from another seed. In rev-vdW-DF2 its top was over 0.1 eV lower (about 14% of a typical barrier) in 24, and that much higher in 11. Only 10 of the lower ones were converged saddles that lead to the products, and those were at most 0.5 eV lower.", "As a test of the program alone, VASP made r²SCAN+rVV10 single points on the same structures for 1099 steps of smaller fragments without spin. Its barriers differed from our DFT code's by a mean 0.004 eV (0.6% of their mean size), and by at most 0.03."], "outcome": "The top is a saddle that was converged on DFT's forces, with a negative curvature along its mode. DFT relaxations from its two sides gave the structures before and after it. Those could stop at 0.05 eV/Å, so either may be a shelf and no true minimum. The saddle's mode hardly changes the reacting W–Br distance, so it's mainly another motion, such as a turn, a slide or an approach to the slab.", "top_above_the_reactants_eV": {"rev-vdW-DF2": 0.04, "r²SCAN+rVV10": -0.01, "optB88-vdW": 0.04, "RPBE": 0.05, "range": "0.06 eV, of values near zero (0.05 eV without RPBE)"}, "reaction_energy_eV": {"rev-vdW-DF2": -2.06, "r²SCAN+rVV10": -2.39, "optB88-vdW": -1.94, "RPBE": -2.34, "range": "0.45 eV, 21% of their mean size (0.45 eV without RPBE)", "signs": "agree"}, "rates": {"about": "By transition-state theory, at kT/h over the highest in free energy of the top and the two sides, with no tunnelling, diffusion or count of equivalent paths. Where two fragments meet, a constant is per site, and is to be multiplied by both coverages. The adsorbate's atoms vibrate harmonically on a rigid slab, with imaginary modes and those under 50 cm⁻¹ raised to that, which understates the entropy of what is loosely bound.", "°C": [200, 300, 400], "forward": {"rev-vdW-DF2_zero_point_change_to_the_top_eV": -0.01, "rev-vdW-DF2_prefactor_over_the_top_at_300_°C_per_s": "2.0e+12", "log10_rate_constant_per_s": {"rev-vdW-DF2": [12.0, 12.0, 12.1], "r²SCAN+rVV10": [12.5, 12.5, 12.4], "optB88-vdW": [11.9, 12.0, 12.1], "RPBE": [11.8, 11.9, 12.0], "range": [0.7, 0.6, 0.4], "range_without_RPBE": [0.6, 0.5, 0.3]}}, "backward": {"rev-vdW-DF2_zero_point_change_to_the_top_eV": -0.01, "rev-vdW-DF2_prefactor_over_the_top_at_300_°C_per_s": "1.7e+12", "log10_rate_constant_per_s": {"rev-vdW-DF2": [-10.0, -6.1, -3.4], "r²SCAN+rVV10": [-13.0, -8.6, -5.5], "optB88-vdW": [-8.8, -5.1, -2.6], "RPBE": [-13.2, -8.7, -5.6], "range": [4.4, 3.6, 3.0], "range_without_RPBE": [4.2, 3.5, 2.9]}}}, "in_rev-vdW-DF2": {"apart": {"WBr4*": "W to 3 Si and 1 W; Br to 1 Si (×2)", "WBr3*": "W to 5 Si and 2 W; Br to 1 Si (×3)", "Br*": "Br to 1 Si"}, "along_the_path": {"before": {"eV_against_the_top_on_the_structures_mesh": 0.0, "parting_W1–Br3_Å": 2.83, "bonded": "W to 3 Si and 1 W; Br to 1 Si (×3)"}, "top": {"eV_against_the_top_on_the_structures_mesh": 0.0, "parting_W1–Br3_Å": 2.88, "bonded": "W to 3 Si and 1 W; Br to 1 Si (×3)"}, "after": {"eV_against_the_top_on_the_structures_mesh": -0.84, "parting_W1–Br3_Å": 3.5, "bonded": "W to 3 Si and 1 W; Br to 1 Si (×2)"}}, "at_the_top": {"bonds_to_the_slab_Å": {"W1–Si(s)": [2.45, 2.55, 3.02], "W1–W(s)": [2.59], "Br3–Si(s)": [2.38], "Br4–Si(s)": [2.7], "Br5–Si(s)": [2.69]}, "own_bonds_Å": {"W1–Br2": 2.72, "W1–Br3": 2.88, "W1–Br4": 2.61, "W1–Br5": 2.63}, "bader_charge_e": -1.06, "bader_charges_e": {"W1": 0.83, "Br2": -0.45, "Br3": -0.54, "Br4": -0.44, "Br5": -0.46}, "work_function_eV": {"clean": 4.63, "with_it": 5.06}, "d_band_centre_of_the_bonded_atoms_when_clean_eV": -0.31, "largest_move_of_a_slab_atom_Å": 0.34, "wavenumbers_cm-1": "28 35 40 50 68 82 91 95 105 110 128 144 149 169 198", "structure_Å": "W1 0.00 0.00 1.27; Br2 0.11 2.46 2.43; Br3 -0.54 -2.58 2.44; Br4 2.23 -0.37 2.56; Br5 -2.45 0.25 2.18; W(s) 0.36 -0.83 -1.16; Si(s) -0.57 1.62 -0.48; Si(s) 2.15 0.79 0.13; Si(s) -0.87 -2.64 0.09; Si(s) -3.99 0.58 -0.01"}}, "notes": ["Past the top further bonds part, to give WBr2* + 2 Br*, so the path doesn't end at the equation's products, and any backward rate follows only from detailed balance."], "doubts": ["Some of these results are doubtful; see the notes after them."], "notes_on_the_results": {"doubts": ["WBr4* moves distant atoms of the slab by up to 0.45 Å, so its energy may include a change of the face itself.", "On a rigid slab the saddle has no imaginary mode, so its lowest one is left out of the rates."]}, "run_times": ["a search for a fragment's poses with the learned potential PET-MAD (89 atoms): 509 s on 16 vCPUs (AMD EPYC).", "a search for a step's saddles with the learned potential PET-MAD (89 atoms): 989 s on 16 vCPUs (Intel Xeon).", "rev-vdW-DF2 search for a saddle and its ends in our DFT code, with the learned potential PET-MAD choosing the steps, 2 runs (89 atoms): 394 to 1,490 s each on 16 vCPUs (AMD EPYC).", "rev-vdW-DF2 relaxation of a slab in our DFT code (84 atoms): 26 s on 16 vCPUs (AMD EPYC).", "rev-vdW-DF2 single point on a slab in our DFT code, with a search for lower electronic states, 3 runs (84 to 89 atoms): 16 to 254 s each on 16 vCPUs (AMD EPYC, Intel Xeon).", "r²SCAN+rVV10 single point on a slab in our DFT code, with a search for lower electronic states, 2 runs (84 to 89 atoms): 82 to 169 s each on 16 vCPUs (AMD EPYC, Intel Xeon).", "optB88-vdW single point on a slab in our DFT code, with a search for lower electronic states, 2 runs (84 to 89 atoms): 29 to 46 s each on 16 vCPUs (AMD EPYC).", "RPBE single point on a slab in our DFT code, with a search for lower electronic states, 2 runs (84 to 89 atoms): 19 to 22 s each on 16 vCPUs (AMD EPYC).", "searches for saddles and their ends with a learned potential, and not DFT (89 atoms): 19 s on one shared H100.", "rev-vdW-DF2 force constants of an adsorbate by finite differences in our DFT code (89 atoms): 457 s on 16 vCPUs (AMD EPYC)."]}